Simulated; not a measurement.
{"formula": "PrAsO4", "space_group": "I4_1/a", "property": "effective masses", "method": {"name": "r²SCAN without spin–orbit coupling or phonons, as the bare bands' conductivity masses, averaged over each edge's carriers at 300 K", "program": "Our DFT code and BoltzTraP2 26.3.1"}, "notes": ["A carrier's mass is the harmonic mean over directions.", "The distance to the next band is the least at one k-point, among the states within 0.1 eV of the edge.", "Real 4f levels, which are left out, can lie within the gap, and then take the place of a band edge.", "The remaining notes are on the crystal's structure and ground state.", "Pr is calculated as trivalent, with its 4f electrons held in the core, so their moment and levels are left out. Its PAW file is pslibrary's, regenerated with an added f projector that was set by agreement with VASP.", "Pr's filled 4f level can really lie above the anions' bands, and narrow the gap greatly.", "The gap in r²SCAN is usually too narrow, unless a real 4f level lies inside it."], "caution": "Some of these results are doubtful; see the notes after them.", "values": {"electron_mass_mₑ": 0.91, "electron_masses_by_direction_mₑ": {"in the ab plane": 0.75, "along c": 1.6}, "electron_density_of_states_mass_mₑ": 1.4, "effective_density_of_conduction_states_at_300_K_per_cm3": 4e+19, "conduction_bottom_at": "Γ", "distance_to_the_next_conduction_band_eV": 0.89, "hole_mass_mₑ": 5.6, "hole_masses_by_direction_mₑ": {"in the ab plane": 5.2, "along c": 6.6}, "hole_density_of_states_mass_mₑ": 11, "effective_density_of_valence_states_at_300_K_per_cm3": 8.6e+20, "valence_top_at": "Γ", "distance_to_the_next_valence_band_eV": 0.0}, "structure": {"origin_choice": 2, "cell": {"a": 5.15, "c": 11.743}, "sites": [["Pr", "4a", 0, 0.25, 0.125], ["As", "4b", 0, 0.25, 0.625], ["O", "16f", 0.1324, 0.0049, 0.702]], "relaxed_in": "r²SCAN", "starting_structure": "a calculated one from the Materials Project"}, "ground_state": {"method": "r²SCAN", "program": "our DFT code", "energy_above_hull_meV_per_atom": 0, "magnetic_order_without_4f_moments": "none"}, "notes_on_the_results": {"notes": ["Two bands meet at the valence top."], "on_the_method": {"known_error": "We have no test on bands as narrow as its holes', whose masses depend strongly on the functional, and whose real carriers often hop as small polarons."}}, "run_times": {"this_property": ["Our DFT code, r²SCAN single point with band energies, 2 runs (12 atoms, 75 k-points): 7 s (bands at 1 k-point) and 10 s (bands at 67 k-points) on 4 vCPUs (AMD EPYC).", "Our DFT code, r²SCAN single point with band energies, 4 runs (12 atoms, 75 k-points): from 10 s to 23 s (both of those: bands at 320 k-points) on 16 vCPUs (AMD EPYC), summing to 57 s.", "BoltzTraP2, band interpolation and Boltzmann transport (12 atoms, 6 bands, 587 irreducible k-points): 10 s on 4 vCPUs (AMD EPYC).", "Together these used 17 vCPU-minutes."]}}